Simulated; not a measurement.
{"formula": "Sr3OsO6", "space_group": "P-1", "property": "surface energy and work function", "of": {"face": "(0 0 1)", "terminations": ["Sr, with O at 0.91 Å beneath it as cut", "O, with Sr at 0.45 Å beneath it as cut"]}, "method": {"name": "r²SCAN on a slab", "program": "dft"}, "notes": ["The slab's two sides differ, so its energy and stress are their means, and any pair of numbers is in the order of the terminations.", "The slab is bare and stoichiometric. A learned potential (PET-OMat) chose its cut and starting positions, from which r²SCAN relaxed it, with its middle held.", "The values leave out spin–orbit coupling.", "The remaining notes are on the crystal's structure and ground state.", "Without a U, r²SCAN can turn an insulating oxide or halide with moments into a metal.", "The magnetic orders were compared without spin–orbit coupling, which is strong on Os, and can change which is lowest.", "r²SCAN can give a metal moments that are too large, or that the real one lacks, and can choose the wrong order."], "caution": "Some of these results are doubtful; see the notes after them.", "structure": {"cell": {"a": 5.825, "b": 5.846, "c": 5.914, "alpha": 90.05, "beta": 118.63, "gamma": 119.01}, "sites": [["Sr", "1a", 0, 0, 0], ["Sr", "2i", 0.4953, 0.2598, 0.7248], ["Os", "1g", 0, 0.5, 0.5], ["O", "2i", 0.0238, 0.7999, 0.362], ["O", "2i", 0.0687, 0.6798, 0.816], ["O", "2i", 0.4542, 0.6741, 0.6787]], "relaxed_in": "r²SCAN", "starting_structure": "a calculated one from the Open Quantum Materials Database", "slab": {"atoms": 60, "thickness_A": 14.8, "surface_cell": {"a": 5.85, "b": 10.19, "gamma": 91.1}}}, "values": {"mean_surface_energy_J_per_m2": null, "work_function_eV": null}, "ground_state": {"method": "r²SCAN", "program": "dft", "energy_above_hull_meV_per_atom": 30, "magnetic_order": "antiferromagnetic"}, "notes_on_the_results": {"notes": ["Those differ slightly, which adds to the error of any difference between the runs, and can by itself fail a check.", "More than 3.5 Å below the face, neighbouring atoms move 0.7 Å against each other as the slab relaxes, so it may no longer be a piece of this crystal. So its figures are unreliable, and none is given as a value.", "The cut breaks 16.8 Sr–O (2.38 to 2.54 Å) bonds per nm², besides 6.7 Sr–O (3.40 Å) contacts, for the two new faces together.", "The remaining notes are on the crystal's structure and ground state.", "The crystal lies 30 meV per atom above another structure of this formula, one built by analogy with a form of Sr₃TeO₆, in space group P-1 too but with its atoms arranged differently.", "Spin–orbit coupling takes the ground state's density of states at the Fermi level from 0.20 to 0.01 per eV per atom."], "on_the_method": {"known_error": "None applies, since it gives no value."}}, "run_times": {"this_property": ["The learned potential PET-OMat, first guess at the structure, which DFT may not use (20 atoms): 12 s on 4 vCPUs (AMD EPYC).", "The learned potential PET-OMat, screening and relaxations of candidate slabs, 3 runs (at most 96 atoms): from 2.0 min (1 face) to 9.6 min (12 faces) on 16 vCPUs (AMD EPYC), summing to 14 min.", "r²SCAN relaxation in a fixed cell, 5 runs (spin-polarised, cell with vacuum): from 5.7 min (40 atoms, 49 k-points, 7 steps) to 9.0 min (80 atoms, 25 k-points, 9 steps) on 16 vCPUs (AMD EPYC), summing to 34 min.", "r²SCAN single point, 9 runs (spin-polarised): from 82 s (20 atoms, 840 k-points) to 9.8 min (80 atoms, 49 k-points, cell with vacuum) on 16 vCPUs (AMD EPYC), summing to 46 min.", "r²SCAN relaxation in a fixed cell, 2 runs (60 atoms, 28 k-points, spin-polarised, cell with vacuum): 55 min (7 steps) and 98 min (12 steps) on 16 vCPUs (AMD EPYC).", "r²SCAN single point, 2 runs (60 atoms, 60 k-points, spin-polarised, cell with vacuum): 52 to 55 min each on 16 vCPUs (AMD EPYC).", "Together these used 94 vCPU-hours.", "These runs were for 7 cuts of its faces together."]}}